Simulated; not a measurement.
{"formula": "Fr2RbGaF6", "space_group": "Fm-3m", "property": "band gap", "method": {"name": "HSE06, without phonons or spin–orbit coupling, but for the values that name the coupling", "program": "dft"}, "notes": ["HSE06's band edges were sought on its k-mesh, at points where the ground state's bands lie at or near their edges, and where its own levels pointed to a narrower gap. So a place that symmetry doesn't fix is usually taken from those bands, and is only rough.", "The change that spin–orbit coupling makes to the gap is from HSE06 made self-consistent with it.", "Coordinates of k are in the reciprocal axes of the conventional cell.", "The remaining notes are on the crystal's structure and ground state.", "Nearly all the compounds of Fr from which the hull is built are copies of like elements' compounds, so a missing competing phase is likelier than usual."], "structure": {"cell": {"a": 9.241}, "sites": [["Fr", "8c", 0.25, 0.25, 0.25], ["Rb", "4a", 0, 0, 0], ["Ga", "4b", 0.5, 0.5, 0.5], ["F", "24e", 0.2937, 0, 0]], "relaxed_in": "r²SCAN", "starting_structure": "a guess, made by putting other elements into another crystal's structure, with its cell estimated from like compounds, by learned potentials and a fit to DFT's volumes"}, "values": {"band_gap_eV": 8.04, "gap_type": "indirect", "valence_top_at": "near k = (0.67, 0.67, 0)", "conduction_bottom_at": "Γ", "least_direct_gap_eV": 8.1, "least_direct_gap_at": "Γ", "band_gap_with_spin_orbit_eV": 7.82, "gap_type_with_spin_orbit": "indirect, but nearly direct", "least_direct_gap_with_spin_orbit_eV": 7.84}, "ground_state": {"method": "r²SCAN", "program": "dft", "energy_above_hull_meV_per_atom": 0, "band_gap_eV": 6.81, "band_gap_with_spin_orbit_eV": 6.74, "magnetic_order": "none"}, "notes_on_the_results": {"on_the_method": {"known_error": "In our tests on 19 halides to which it gave over 6 eV, HSE06 was 2 eV narrower than the measured gap on average."}}, "run_times": {"this_property": ["HSE06 single point with band energies, 2 runs (10 atoms): 6 s (3×3×3 k-mesh, bands at 3 k-points) and 6 s (16 k-points, bands at 2 k-points) on 16 vCPUs (AMD EPYC).", "HSE06+SOC single point with band energies (10 atoms, 16 k-points, bands at 2 k-points): 1.7 min on 32 vCPUs (Intel Xeon).", "Together these used 58 vCPU-minutes."]}}